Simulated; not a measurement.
{"title": "The residual resistivity of CoSi2 (fluorite) with Pd on sites of Co, 12.1 for each 100 of all its sites, which is 36% of its Co sites", "composition, at.%": {"Co": 21.3, "Si": 66.7, "Pd": 12.1}, "the perfect crystal": "CoSi2 (fluorite), Fm-3m (225)", "series": ["The residual resistivity of CoSi2 (fluorite) with Pd on sites of Co", "The residual resistivity of CoSi2 (fluorite) with defects, about 12 for each 100 of all the crystal's sites", "The residual resistivity of silicides with Pd on sites of the other element, about 12 for each 100 of all the crystal's sites"], "method": "The Kubo–Greenwood formula, summed by our own script on the levels and velocities of plane-wave PAW DFT in VASP 6.6.1, in r²SCAN, PBEsol and LDA, all on structures that PBEsol relaxed at 400 eV on 2×2×2 k-points. Each method has one self-consistent run on each cell, on 8 other inequivalent k-points, at 400 eV, with a Gaussian smearing of 0.1 eV and the PBE PAW datasets Si, Co and Pd. These cells have no spin, since PBEsol, begun with parallel moments, had kept none over 0.15 μB by the end of its relaxation, though its iterations can lose weak ones. A periodic cell conducts perfectly by itself, so each one's conductivity, as a mean over directions, was summed with an added scattering rate η of 0.1 to 0.5 eV (a Lorentzian's half width), and fitted to 1/(ρ + aη) + cη. The result is the cells' mean ρ, and the extrapolation is our own. The atoms are at rest, so it leaves out phonons, as well as grain boundaries, surfaces, spin–orbit coupling and localisation beyond the cell.", "structures found by": "Three supercells of different shapes each had 69 Co and 138 Si sites. In each, 25 random Co atoms were replaced by Pd. Each cell was shaken and relaxed on the learned potential PET-MAD, and PBEsol then relaxed its atoms and its cell. The disorder is frozen in, and wasn't annealed. We didn't calculate whether the crystal would hold so much, or would hold it in this form, so a real film may instead have other defects, clusters or a second phase.", "our tests": "We compared about 680 of our results with about 3 defects for each 100 sites, in PBEsol, with the dilute limit by another method and program, which they needn't match exactly. In hosts with ample carriers, about 530 defects with no spin gave a median of 0.99 times that limit, with four fifths between 0.78 and 1.22 times, and all between 0.3 and 2.5. Another 70 weak scatterers, whose limit is under 5 µΩ·cm, gave 0.8 to 2.3 times, and 34 that were run with spin 0.2 to 1.9. In semimetals and other hosts with few carriers, 46 gave 0.1 to 3.3 times. That leaves out the cases that we call unresolved and ten whose guests lay in another place, and no larger amount was compared. The functionals share these errors, so their spread is no bound on them.", "lab check": "This method narrowly passed its lab check on crystals. r²SCAN (or PBEsol, for three with moments) was off by a factor of 1.32 on average, where our limit for passing is 1.35, against the measured residual resistivities of 21 crystals with 2 to 26% of vacancies or solutes. It gave 0.6 to 1.3 times the measured value, but 3.5 times for one nitride whose perfect crystal is unstable. It put in the right order all ten pairs that differ only in amount, and whose measured values differ by over 20%. None had interstitials or exchanged atoms, and none was of NiAl, TiN, Ru, Mo, Rh or Ir.", "doubts": ["Some of these results are doubtful; see the notes after them."], "results": {"r²SCAN": {"the residual resistivity, in µΩ·cm": 13.4, "the same from each cell alone, µΩ·cm": [13.3, 12.3, 14.6], "the same from η of 0.2 to 0.6 eV, µΩ·cm": 16.1, "the same for the perfect crystal, which should give zero, µΩ·cm": 0.3, "states at the Fermi level, per eV and atom": 0.25, "the perfect crystal's states there": 0.31}, "PBEsol": {"the residual resistivity, in µΩ·cm": 14.6, "the same from each cell alone, µΩ·cm": [13.9, 13.7, 16.2], "the same from η of 0.2 to 0.6 eV, µΩ·cm": 17.7, "the same for the perfect crystal, which should give zero, µΩ·cm": 0.4, "states at the Fermi level, per eV and atom": 0.28, "the perfect crystal's states there": 0.34}, "LDA": {"the residual resistivity, in µΩ·cm": 14.1, "the same from each cell alone, µΩ·cm": [13.4, 13.2, 15.8], "the same from η of 0.2 to 0.6 eV, µΩ·cm": 17.4, "the same for the perfect crystal, which should give zero, µΩ·cm": 0.4, "states at the Fermi level, per eV and atom": 0.27, "the perfect crystal's states there": 0.34}}, "the methods' range, as % of their mean": 9, "the resistivity over the number of defects for each 100 of all the sites, µΩ·cm": {"r²SCAN": 1.1, "PBEsol": 1.2, "LDA": 1.2}, "each element's rough share of the states at the Fermi level within the atoms' spheres, in r²SCAN, %": {"Co": 50, "Si": 32, "Pd": 17}, "the relaxed cells, in PBEsol": {"density, g/cm³": 5.4, "the perfect crystal's density, g/cm³": 5.09, "swelling over the perfect crystal with as many sites, % by volume (unsure by 0.5 points or more)": 8.5, "the largest principal strain of any cell against the perfect crystal, at equal volumes, % (unsure by up to 2 points)": 0.5, "rms move of the atoms from their sites, Å": 0.12, "shortest and typical distance from an atom of the first element to the nearest of the second, Å": {"Pd–Pd": [3.76, 3.83], "Pd–Co": [3.76, 3.82], "Pd–Si": [2.4, 2.43], "Co–Co": [3.73, 3.79], "Co–Si": [2.25, 2.28], "Si–Si": [2.47, 2.58]}}, "the first cell": {"vectors, Å": [[5.486, -8.24, 8.15], [-10.926, -8.202, -2.71], [8.21, -8.224, -10.837]], "atoms, Å": [["Si", 1.41, -15.08, -9.48], ["Si", 4.21, -12.23, -6.67], ["Si", 4.1, -12.36, -9.62], ["Si", 6.96, -9.63, -6.69], ["Si", 6.93, -9.69, -9.51], ["Si", -1.23, -15.15, -9.42], ["Si", 1.46, -17.77, -6.8], ["Si", 4.16, -15.18, -3.98], ["Si", 4.11, -15.25, -6.74], ["Si", 6.7, -12.34, -4.02], ["Si", 6.86, -12.17, -6.76], ["Si", -1.22, -17.74, -6.84], ["Si", -1.3, -17.78, -9.49], ["Si", 1.38, -15.14, -6.86], ["Si", 4.13, -17.82, -4.03], ["Si", 6.81, -15.1, -1.35], ["Si", 6.76, -15.18, -3.97], ["Si", 9.6, -12.36, -1.26], ["Si", 9.72, -12.23, -4.13], ["Si", 1.45, -17.8, -4.08], ["Si", 6.78, -17.77, -1.38], ["Si", 3.95, -6.84, -6.79], ["Si", 9.42, -15.11, -1.35], ["Si", 1.35, -20.47, -1.43], ["Si", 1.45, -20.39, -4.08], ["Si", 4.2, -17.77, -1.41], ["Si", -1.19, -12.31, -9.46], ["Si", 1.29, -9.52, -6.73], ["Si", -1.24, -15.13, -6.82], ["Si", 1.39, -12.16, -4.06], ["Si", 1.26, -12.33, -6.74], ["Si", 4.12, -9.58, -4.05], ["Si", 4.13, -9.59, -6.63], ["Si", -4.06, -15.21, -6.75], ["Si", -3.94, -15.15, -9.4], ["Si", -1.22, -12.32, -6.77], ["Si", 1.43, -15.24, -4.05], ["Si", 4.16, -12.27, -1.42], ["Si", 4.18, -12.25, -3.99], ["Si", 6.7, -9.6, -1.35], ["Si", 6.81, -9.53, -4.09], ["Si", -1.23, -15.16, -4.18], ["Si", 1.36, -17.76, -1.39], ["Si", 4.06, -15.24, 1.36], ["Si", 4.17, -15.16, -1.39], ["Si", 6.82, -12.34, 1.21], ["Si", 6.76, -12.42, -1.32], ["Si", -1.18, -17.78, -1.36], ["Si", -1.15, -17.79, -4.09], ["Si", 1.39, -15.23, -1.33], ["Si", 6.9, -15.17, 1.28], ["Si", -6.75, -12.19, -6.66], ["Si", 9.6, -12.35, 1.22], ["Si", -4.17, -9.5, -6.67], ["Si", -4.17, -12.19, -6.64], ["Si", -1.49, -9.62, -4.11], ["Si", -1.31, -9.51, -6.69], ["Si", 1.44, -6.94, -4.14], ["Si", -1.37, -12.16, -4.03], ["Si", 1.54, -9.57, -1.36], ["Si", 1.45, -9.62, -4.12], ["Si", 4.18, -6.93, -1.26], ["Si", 4.11, -7.02, -4.07], ["Si", -4.17, -12.23, -3.97], ["Si", -1.34, -15.06, -1.17], ["Si", 1.34, -12.35, 1.52], ["Si", 1.49, -12.21, -1.43], ["Si", 4.11, -9.6, 1.34], ["Si", 4.12, -9.58, -1.35], ["Si", -4.14, -14.97, -1.29], ["Si", -4.23, -15.04, -4.05], ["Si", -1.54, -12.32, -1.35], ["Si", 1.31, -15.13, 1.47], ["Si", 3.93, -12.37, 4.1], ["Si", 4.1, -12.2, 1.36], ["Si", 6.86, -9.48, 4.07], ["Si", 6.71, -9.61, 1.32], ["Si", -1.35, -15.06, 1.4], ["Si", 1.4, -4.13, -4.09], ["Si", -6.83, -9.55, -4.01], ["Si", -1.27, -17.73, 1.47], ["Si", -4.16, -6.85, -4.04], ["Si", -4.13, -9.54, -4.01], ["Si", -1.49, -6.77, -1.32], ["Si", -1.56, -6.85, -4.04], ["Si", 1.39, -4.11, -1.19], ["Si", -4.11, -12.31, -1.33], ["Si", -1.57, -9.57, 1.33], ["Si", -1.57, -9.57, -1.35], ["Si", 1.37, -6.85, 1.26], ["Si", 1.37, -6.86, -1.22], ["Si", -6.72, -12.22, -1.39], ["Si", -6.75, -12.23, -3.95], ["Si", -4.15, -9.55, -1.37], ["Si", -1.42, -12.4, 1.45], ["Si", 1.34, -9.79, 4.09], ["Si", 1.53, -9.61, 1.36], ["Si", 4.21, -6.96, 3.99], ["Si", 4.2, -6.92, 1.3], ["Si", -4.03, -12.22, 1.29], ["Si", -1.28, -15.16, 4.03], ["Si", -4.14, -4.13, -1.37], ["Si", 1.34, -12.38, 4.11], ["Si", 4.13, -9.68, 6.95], ["Si", 4.14, -9.64, 3.92], ["Si", -4.05, -15.25, 4.08], ["Si", -3.99, -15.14, 1.31], ["Si", -1.31, -12.27, 4.01], ["Si", -9.42, -9.58, -4.0], ["Si", -6.77, -6.92, -1.29], ["Si", -6.8, -9.57, -1.33], ["Si", 4.02, -15.12, -9.57], ["Si", -4.15, -6.84, -1.37], ["Si", -1.3, -4.04, 1.31], ["Si", -1.47, -4.19, -1.3], ["Si", -9.49, -9.62, -1.3], ["Si", -4.11, -9.57, 1.35], ["Si", 6.75, -15.19, -6.65], ["Si", -1.39, -6.87, 1.21], ["Si", 9.61, -12.16, -6.77], ["Si", 1.31, -4.03, 1.33], ["Si", 1.44, -17.76, -9.5], ["Si", 4.15, -20.38, -6.76], ["Si", 6.84, -17.86, -4.05], ["Si", -1.45, -9.7, 4.17], ["Si", 9.49, -15.2, -3.97], ["Si", 1.39, -6.88, 4.08], ["Si", 1.43, -20.35, -6.78], ["Si", -6.76, -12.13, 1.34], ["Si", 4.12, -17.79, -6.79], ["Si", 6.92, -20.51, -3.98], ["Si", 4.09, -9.6, -9.62], ["Si", 9.48, -17.95, -3.99], ["Si", 12.48, -15.23, -1.41], ["Si", 12.48, -15.26, -3.97], ["Si", 4.15, -20.36, -4.07], ["Si", -1.28, -15.27, -12.18], ["Si", 1.34, -12.41, -9.56], ["Co", 0.07, -16.46, -10.81], ["Co", 2.72, -13.71, -10.86], ["Co", 5.45, -10.99, -10.83], ["Co", 0.09, -19.1, -8.15], ["Co", 2.78, -16.44, -8.15], ["Co", 8.23, -10.94, -8.11], ["Co", 2.79, -19.11, -5.42], ["Co", 5.47, -16.51, -5.36], ["Co", 5.52, -19.18, -2.69], ["Co", 8.16, -16.49, -2.69], ["Co", -2.64, -16.46, -8.09], ["Co", 0.05, -13.72, -8.12], ["Co", 0.11, -16.46, -5.46], ["Co", 5.51, -10.91, -5.37], ["Co", 0.06, -19.15, -2.74], ["Co", 2.77, -16.5, -2.68], ["Co", 5.45, -13.74, -2.69], ["Co", 5.48, -16.46, 0.01], ["Co", 8.18, -13.72, -0.02], ["Co", 0.0, -10.9, -5.39], ["Co", 2.74, -8.24, -5.45], ["Co", 2.8, -10.9, -2.74], ["Co", 5.46, -8.24, -2.7], ["Co", 0.03, -16.44, 0.05], ["Co", 5.44, -10.97, -0.02], ["Co", -5.48, -10.87, -5.33], ["Co", -2.78, -8.21, -5.39], ["Co", -5.45, -13.67, -2.68], ["Co", -2.79, -10.94, -2.7], ["Co", -2.74, -13.69, 0.04], ["Co", 2.79, -8.23, 0.03], ["Co", -2.69, -16.45, 2.72], ["Co", -0.01, -13.71, 2.75], ["Co", 2.74, -10.99, 2.72], ["Co", 5.5, -8.25, 2.68], ["Co", -8.16, -10.94, -2.66], ["Co", -5.49, -8.2, -2.7], ["Co", -2.81, -5.48, -2.7], ["Co", -5.41, -10.91, -0.01], ["Co", -2.8, -8.19, -0.03], ["Co", -0.02, -5.47, 0.01], ["Co", -2.73, -10.94, 2.71], ["Co", -0.02, -11.0, 5.45], ["Co", 0.09, -0.13, 0.02], ["Pd", 5.48, -13.71, -8.11], ["Pd", 8.2, -13.68, -5.38], ["Pd", 11.03, -13.75, -2.7], ["Pd", -2.64, -13.68, -10.86], ["Pd", 2.72, -10.96, -8.12], ["Pd", 5.48, -8.23, -8.13], ["Pd", 2.77, -13.7, -5.38], ["Pd", 8.23, -10.96, -2.69], ["Pd", -5.45, -13.69, -8.12], ["Pd", -2.71, -10.92, -8.1], ["Pd", -2.71, -13.68, -5.41], ["Pd", -2.7, -16.42, -2.72], ["Pd", 0.03, -13.69, -2.7], ["Pd", 2.73, -13.71, 0.01], ["Pd", 5.45, -13.75, 2.7], ["Pd", 8.25, -10.95, 2.68], ["Pd", -0.03, -8.23, -2.69], ["Pd", 2.79, -5.51, -2.66], ["Pd", -0.02, -10.94, 0.0], ["Pd", 5.49, -11.0, 5.45], ["Pd", -5.42, -13.69, 2.73], ["Pd", -0.03, -8.28, 2.7], ["Pd", 2.77, -5.45, 2.71], ["Pd", -2.72, -13.71, 5.44], ["Pd", 2.76, -8.32, 5.46]]}, "notes_on_the_results": {"doubts": ["In r²SCAN, PBEsol and LDA a higher range of η moves the value by over 20%."]}, "run_times": ["relaxations with the learned potential PET-MAD, and not DFT, 4 runs (207 atoms): 38 to 48 s each on 4 vCPUs (AMD EPYC).", "PBEsol test for moments, in VASP, 4 runs (207 atoms): 1,086 to 2,095 s each on 32 vCPUs (AMD EPYC).", "PBEsol relaxation, in VASP, 4 runs (207 atoms): 724 to 1,829 s each on 32 vCPUs (AMD EPYC).", "r²SCAN single point with optical matrix elements, in VASP, 6 runs (207 atoms): 1,661 to 4,089 s each on 32 vCPUs (AMD EPYC, Intel Xeon).", "PBEsol single point with optical matrix elements, in VASP, 6 runs (207 atoms): 1,045 to 3,496 s each on 32 vCPUs (AMD EPYC, Intel Xeon).", "LDA single point with optical matrix elements, in VASP, 6 runs (207 atoms): 1,240 to 1,975 s each on 32 vCPUs (AMD EPYC, Intel Xeon)."]}